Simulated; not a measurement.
{"material": "amorphous Cu₅₃Ta₁₆Zr₁₆B₁₅", "family": "amorphous metals", "design": {"base": "Cu", "second": "Zr", "second_percent": 16, "third": "Ta", "third_percent": 16, "fourth": "B", "fourth_percent": 15}, "nominal_atomic_percent": {"B": 15.0, "Cu": 53.0, "Ta": 16.0, "Zr": 16.0}, "method": "One cell of this glass, which learned potentials quenched from the melt and DFT then relaxed. One cell's values scatter about the glass's. So fast a quench leaves more disorder than a real glass has, and the composition may really crystallise or unmix. VASP then calculated the cells in r²SCAN at one k-point, without spin. A cell counts as relaxed if no force is over 0.15 eV/Å. For the moduli, our DFT code relaxed the atoms of this cell further, to a tolerance of 0.01 eV/Å, in r²SCAN at one k-point, at VASP's volume and with spin treated as in VASP. No atom moved by more than 0.03 Å. Our DFT code then relaxed the atoms again under each of six strains, at ±1%. A cell gives no moduli if an atom then moves by over 0.15 Å. One k-point is coarse for a metal, so a finer mesh could move the moduli either way. The moduli are Voigt's averages, an upper bound. Neighbours are counted within the mean of their solid-angle shells (but within 0.4 Å of the sum of their covalent radii for a pair of B or P with B, Si, P or Ge), and their means are over the atoms. The mean bond length averages each kind of bond's median. The formation energy is from the elements' crystals and molecules, whose runs had their own cutoff and k-meshes, with no correction.", "check_against_measurements": {"summary": "Against measurements on amorphous metals, this method's mean error, and its root-mean-square error in a change, were: density 3% high and 9% (31 cases); Young's modulus 9% low and 17% (58 cases, and 2 with no value). Over amorphous materials of all sorts, they were 1% high and 2% for 50 bond lengths, and 1% high and 13% for 53 coordination numbers. No formation energy or thermal conductivity was compared. Magnetisations were compared almost only for alloys rich in Fe, Co and Ni. The spins start parallel, so a dilute alloy can keep a moment here and really be no ferromagnet, as Co₄₅Y₅₅ did, with 0.12 T. Moduli for which DFT relaxed the atoms under strain, as here, weren't compared with measurements. In those that were, a learned potential proposed how the atoms shift, which relaxes them less fully, and so gives stiffer values. So this record's method is probably further below measured moduli, on average, than that comparison shows.", "properties": {"density": {"bar": "missed, with an error in a change of 9%, against a bar of 5.5% and 80% for predicting no change", "least_change_taken_as_resolved": "10%"}, "Young's modulus": {"bar": "unchecked", "least_change_taken_as_resolved": "22%"}}}, "atoms_in_the_cell": {"B": 15, "Cu": 53, "Ta": 16, "Zr": 16}, "density_g_per_cm3": 9.567, "youngs_modulus_gpa": 115.458, "mean_coordination": 11.92, "mean_bond_length_angstrom": 2.68, "formation_energy_ev_per_atom": -0.041, "bulk_modulus_gpa": 155.341, "shear_modulus_gpa": 41.95, "failures": [], "structure_from_the_learned_potential": {"cubic_cell_side_angstrom": 11.109, "positions_angstrom": {"B": [[5.365, 5.885, 10.224], [4.499, 9.408, 3.603], [4.405, 4.196, 4.97], [8.253, 3.236, 4.285], [6.969, 2.1, 4.625], [1.271, 9.907, 4.73], [1.711, 7.526, 8.427], [2.86, 9.672, 10.557], [1.506, 3.994, 9.262], [7.602, 3.506, 1.009], [8.709, 4.241, 7.486], [6.696, 9.853, 0.792], [6.74, 0.699, 5.553], [0.732, 11.053, 3.568], [3.815, 2.687, 4.264]], "Cu": [[10.593, 0.681, 10.32], [8.783, 2.076, 0.022], [9.047, 8.652, 3.592], [9.681, 4.213, 1.013], [10.067, 7.459, 5.56], [10.798, 6.813, 8.004], [0.665, 1.898, 8.664], [9.772, 0.413, 8.004], [2.652, 2.837, 7.805], [6.209, 6.666, 1.66], [5.65, 6.37, 8.232], [5.91, 7.256, 5.937], [9.602, 8.993, 7.684], [7.908, 6.73, 4.622], [3.602, 0.591, 7.756], [7.016, 1.322, 8.831], [1.177, 6.198, 4.524], [2.841, 9.5, 8.127], [0.32, 4.198, 2.926], [7.905, 5.739, 0.065], [9.234, 2.611, 8.849], [8.113, 2.133, 2.536], [5.505, 5.988, 3.762], [10.5, 8.853, 0.589], [9.521, 5.128, 9.509], [3.796, 7.655, 7.105], [11.039, 3.358, 10.409], [7.863, 8.799, 5.792], [5.881, 4.47, 0.548], [4.419, 4.607, 7.098], [6.898, 8.636, 8.09], [2.728, 10.291, 3.009], [0.057, 1.994, 6.409], [0.865, 10.871, 7.534], [10.829, 2.086, 1.374], [9.208, 7.598, 9.822], [1.212, 6.244, 1.887], [2.155, 0.208, 9.579], [3.371, 7.526, 3.026], [4.609, 2.011, 9.527], [10.15, 6.516, 0.745], [10.085, 6.352, 3.188], [1.802, 4.182, 0.789], [3.072, 8.822, 5.007], [7.616, 10.802, 7.168], [3.705, 0.529, 0.52], [8.295, 8.138, 1.225], [4.085, 3.013, 0.926], [7.784, 10.83, 4.204], [10.941, 4.106, 7.866], [2.2, 2.281, 10.595], [1.942, 8.231, 0.689], [3.595, 6.215, 5.224]], "Ta": [[3.68, 4.484, 9.707], [3.059, 4.74, 3.122], [7.962, 4.994, 2.762], [1.889, 3.491, 5.203], [0.617, 9.098, 9.519], [6.506, 8.74, 3.096], [4.428, 9.202, 1.185], [5.768, 3.38, 3.136], [1.063, 8.457, 6.425], [3.751, 6.145, 0.852], [8.468, 2.142, 6.357], [8.292, 6.501, 7.522], [6.447, 7.851, 10.552], [3.66, 7.56, 9.747], [1.122, 6.105, 10.185], [10.492, 1.97, 3.935]], "Zr": [[5.296, 9.937, 6.058], [5.218, 0.601, 3.402], [6.327, 1.333, 0.486], [5.119, 2.19, 6.378], [6.813, 4.009, 9.084], [9.129, 10.803, 1.905], [6.836, 4.592, 5.783], [1.141, 10.864, 0.969], [2.211, 2.013, 2.564], [1.978, 5.543, 7.277], [5.158, 10.307, 9.558], [8.345, 10.23, 9.977], [10.005, 4.721, 5.368], [2.442, 0.674, 5.391], [10.187, 10.506, 5.409], [0.532, 8.512, 3.093]]}}, "structure_relaxed_by_dft": {"cubic_cell_side_angstrom": 11.103, "positions_angstrom": {"B": [[5.228, 5.822, 10.203], [4.643, 9.21, 3.624], [4.34, 4.1, 4.985], [8.165, 3.111, 4.234], [6.822, 2.126, 4.862], [1.092, 9.855, 4.741], [1.691, 7.443, 8.38], [2.896, 9.655, 10.509], [1.464, 3.932, 9.184], [7.685, 3.713, 0.797], [8.634, 4.156, 7.504], [6.686, 9.78, 0.642], [6.815, 0.408, 5.36], [0.605, 10.977, 3.525], [3.749, 2.581, 4.343]], "Cu": [[10.581, 0.605, 10.341], [8.727, 2.126, 10.984], [8.926, 8.292, 3.401], [9.919, 4.402, 1.102], [9.914, 7.399, 5.506], [10.736, 6.753, 8.003], [0.621, 1.851, 8.664], [9.718, 0.348, 7.979], [2.641, 2.759, 7.783], [6.427, 7.208, 2.129], [5.589, 6.3, 8.235], [5.787, 7.116, 5.966], [9.533, 8.935, 7.635], [7.702, 6.704, 4.611], [3.67, 0.536, 7.757], [7.068, 1.333, 8.895], [1.17, 6.167, 4.516], [2.842, 9.488, 7.925], [0.421, 4.156, 2.943], [8.064, 5.817, 0.225], [9.251, 2.567, 8.764], [8.622, 2.547, 2.213], [5.413, 5.813, 3.652], [10.518, 8.997, 0.426], [9.462, 5.11, 9.543], [3.665, 7.522, 7.035], [11.012, 3.403, 10.357], [7.76, 8.725, 5.83], [5.937, 4.875, 0.927], [4.396, 4.563, 7.116], [6.856, 8.536, 8.183], [2.689, 10.165, 3.07], [11.1, 2.012, 6.436], [0.729, 10.792, 7.412], [10.959, 2.13, 1.271], [9.168, 7.583, 9.787], [1.275, 6.214, 1.868], [2.15, 0.176, 9.466], [3.293, 7.513, 3.06], [4.717, 2.0, 9.563], [10.258, 6.729, 0.735], [10.152, 6.161, 3.13], [1.811, 4.14, 0.784], [3.014, 8.869, 5.03], [7.514, 10.736, 7.222], [3.789, 0.611, 0.436], [8.332, 8.362, 1.101], [4.205, 3.045, 0.884], [7.909, 0.885, 3.677], [10.858, 4.114, 7.868], [2.139, 2.228, 10.609], [1.947, 8.201, 0.657], [3.565, 6.109, 5.167]], "Ta": [[3.606, 4.405, 9.729], [3.073, 4.65, 3.053], [7.902, 4.97, 2.802], [1.872, 3.505, 5.201], [0.67, 9.1, 9.412], [6.817, 9.641, 3.151], [4.46, 9.243, 1.248], [5.796, 3.222, 3.242], [0.957, 8.36, 6.38], [3.763, 6.227, 0.841], [8.45, 2.021, 6.328], [8.241, 6.394, 7.535], [6.365, 7.685, 10.668], [3.668, 7.63, 9.674], [1.191, 6.068, 10.187], [10.543, 1.961, 3.964]], "Zr": [[5.252, 9.818, 6.098], [4.944, 0.584, 3.57], [6.461, 1.132, 0.829], [5.086, 2.098, 6.415], [6.818, 3.998, 9.386], [9.527, 10.918, 1.962], [6.806, 4.48, 5.819], [1.312, 10.822, 0.925], [2.232, 1.933, 2.55], [1.93, 5.451, 7.266], [5.236, 10.324, 9.605], [8.361, 10.193, 9.964], [9.924, 4.681, 5.373], [2.266, 0.645, 5.435], [9.866, 10.419, 5.237], [0.403, 8.489, 3.012]]}}, "run_times": ["tight r²SCAN relaxation in our DFT code, 6 runs (100 atoms): 33 to 125 s each on 16 vCPUs (AMD EPYC).", "r²SCAN relaxations in our DFT code at a strain of each sign, 30 runs (100 atoms): 61 to 158 s each on 16 vCPUs (AMD EPYC, Intel Xeon)."]}